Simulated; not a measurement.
{"material": "amorphous Ga₀.₆Ti₀.₄O₁.₀₃N₀.₄₄ on GaN", "family": "amorphous insulators on GaN and silicon carbide", "design": {"channel": "GaN", "host": "Ga", "guest": "Ti", "share": 0.4, "nitrogen": 0.3}, "what": "one cell of amorphous Ga₀.₆Ti₀.₄O₁.₀₃N₀.₄₄", "formula": "Ga29Ti19N21O50", "method": "Quenched from the melt with the learned potential PET-MAD, which also gave the vibrations, and relaxed with its cell in r²SCAN (our DFT code). The gap with vibrations is from one snapshot, so its difference from the gap at rest is noisy. A gap is at Γ. It passes over one filled level for every 20 anions, and up to as many empty ones that are spread over fewer than ten atoms. The optical permittivity is from r²SCAN in VASP.", "check_against_measurements": {"summary": "Barriers for holes were compared with 18 photoemission values from three groups, mostly of simple oxides on GaN. A change of insulator within one group's values was 0.63 eV off, against 1.03 eV for predicting no change, but among the metal oxides alone it was hardly better than predicting no change. Barriers for electrons failed the same check (1.6 eV off, no better than no change), and oxynitrides, the interface's own dipole and the other properties are unchecked.", "properties": {"barrier for holes": {"bar": "missed, with an error in a change of 0.63 eV, where 0.5 was allowed and predicting no change gives 1.03", "least_change_taken_as_resolved": "0.65 eV"}}, "failed": {"barrier for electrons": "an error in a change of 1.63 eV, against a bar of 0.50 and 1.60 for predicting no change"}}, "known_limit": "Against 12 measured cases on GaN and SiC, ten of this method's conduction edges were within about 0.8 eV, as often high as low. MgO's was about 3 eV too low, and that of an oxide of Al and Ti 1.5 eV too high. So a change in the barrier for electrons between insulators was no better than predicting none.", "caveats": ["By our own rule, a cell is partly crystallised if its cations' strongest Bragg peak is over half a perfect crystal's. Glassy ones have 0.15 to 0.4 of it, and some lie between.", "The hybrid's gaps of these glasses can miss those of real films by about 2 eV either way. Silica's is 9.9 eV against a measured 8.9 (Afanas'ev and Stesmans, 2000), and MgO's barriers on GaN are 2.3 eV for holes and 0.1 for electrons, against a measured 1.2 and 2.8 (Supardan and colleagues, 2019)."], "quench_ps": 14.7, "partly_crystallised": false, "density_g_cm3": 4.578, "optical_permittivity_zz": 4.884, "gap_ev": {"r2scan": 2.837, "hse06": 3.793, "dielectric_dependent_pbe0": 4.152, "dielectric_dependent_pbe0_with_vibrations": 4.035}, "cations": {"Ga": {"anions_around": 4.207, "median_bond_angstrom": 1.907}, "Ti": {"anions_around": 5.158, "median_bond_angstrom": 1.936}}, "largest_force_left_ev_angstrom": 0.049, "structure_from_learned_potential": {"lattice_angstrom": [[11.392, 0.0, 0.0], [0.0, 11.392, 0.0], [0.0, 0.0, 11.392]], "sites_fractional": [["O", 0.2201, 0.6495, 0.009], ["Ga", 0.5744, 0.0119, 0.3537], ["O", 0.6232, 0.1531, 0.2504], ["O", 0.7179, 0.3235, 0.8322], ["Ga", 0.4322, 0.0797, 0.7987], ["O", 0.8404, 0.4875, 0.1981], ["Ga", 0.8211, 0.9141, 0.2511], ["Ti", 0.3102, 0.83, 0.7479], ["O", 0.5022, 0.3853, 0.2141], ["Ga", 0.7646, 0.1656, 0.172], ["O", 0.8839, 0.0524, 0.1823], ["O", 0.4678, 0.9854, 0.9371], ["N", 0.3858, 0.8127, 0.153], ["Ti", 0.1404, 0.0247, 0.6826], ["O", 0.4661, 0.4769, 0.8781], ["N", 0.0427, 0.6265, 0.1726], ["N", 0.0436, 0.2982, 0.1959], ["O", 0.794, 0.8871, 0.9031], ["Ga", 0.2849, 0.2391, 0.9771], ["Ga", 0.7453, 0.5786, 0.2961], ["O", 0.4357, 0.7599, 0.6502], ["O", 0.6072, 0.8978, 0.7654], ["O", 0.6204, 0.8022, 0.0191], ["O", 0.0405, 0.6989, 0.8847], ["O", 0.27, 0.4682, 0.7843], ["Ga", 0.0455, 0.723, 0.6301], ["Ti", 0.0425, 0.128, 0.2156], ["O", 0.5146, 0.2505, 0.435], ["Ga", 0.1588, 0.4357, 0.3815], ["Ga", 0.0935, 0.3633, 0.0525], ["O", 0.5074, 0.9855, 0.5027], ["Ga", 0.1972, 0.5151, 0.6449], ["N", 0.2585, 0.3994, 0.0486], ["Ga", 0.3853, 0.8484, 0.9937], ["Ti", 0.6237, 0.4772, 0.8581], ["O", 0.5609, 0.3932, 0.6985], ["N", 0.3237, 0.9926, 0.7027], ["Ga", 0.3097, 0.9261, 0.2559], ["O", 0.0288, 0.9719, 0.807], ["Ti", 0.6358, 0.4669, 0.5333], ["O", 0.8767, 0.7794, 0.1798], ["N", 0.8595, 0.6111, 0.9637], ["O", 0.2829, 0.3353, 0.3284], ["Ti", 0.0994, 0.8482, 0.89], ["N", 0.1602, 0.811, 0.7078], ["Ti", 0.9978, 0.7332, 0.3116], ["O", 0.175, 0.0337, 0.2415], ["Ga", 0.5542, 0.7857, 0.177], ["N", 0.7222, 0.3056, 0.5583], ["Ga", 0.5415, 0.7495, 0.7716], ["Ga", 0.0198, 0.2371, 0.8571], ["O", 0.8112, 0.2866, 0.0714], ["O", 0.7941, 0.5364, 0.5954], ["O", 0.2714, 0.6368, 0.5593], ["N", 0.9923, 0.4421, 0.4085], ["Ga", 0.5551, 0.5069, 0.1317], ["Ga", 0.9819, 0.5492, 0.8456], ["O", 0.0433, 0.9698, 0.5575], ["O", 0.6808, 0.4565, 0.3838], ["N", 0.6569, 0.0978, 0.0261], ["O", 0.6125, 0.6378, 0.5514], ["O", 0.4105, 0.7393, 0.8709], ["Ga", 0.6364, 0.9523, 0.9395], ["Ti", 0.2064, 0.6607, 0.1769], ["O", 0.4192, 0.5787, 0.0828], ["N", 0.9831, 0.4003, 0.9279], ["O", 0.6566, 0.8962, 0.2612], ["Ti", 0.9698, 0.7139, 0.0568], ["Ti", 0.6547, 0.2593, 0.6924], ["O", 0.894, 0.7772, 0.6218], ["Ga", 0.1956, 0.2495, 0.6051], ["Ga", 0.826, 0.4546, 0.0344], ["Ga", 0.9416, 0.4946, 0.5518], ["N", 0.4621, 0.4801, 0.5061], ["N", 0.0341, 0.5566, 0.6793], ["O", 0.406, 0.7125, 0.3908], ["O", 0.374, 0.1963, 0.1077], ["O", 0.1247, 0.2022, 0.9853], ["O", 0.6189, 0.6383, 0.2147], ["Ga", 0.3527, 0.3468, 0.1835], ["Ti", 0.3251, 0.5397, 0.966], ["O", 0.0426, 0.8609, 0.0359], ["Ga", 0.5141, 0.1187, 0.1269], ["Ti", 0.3881, 0.344, 0.4687], ["O", 0.2296, 0.5717, 0.314], ["N", 0.2086, 0.3954, 0.5342], ["O", 0.3693, 0.2755, 0.625], ["Ti", 0.9222, 0.3687, 0.2818], ["O", 0.0694, 0.7045, 0.4644], ["N", 0.8042, 0.024, 0.6548], ["N", 0.3845, 0.2289, 0.8513], ["O", 0.0209, 0.1325, 0.3663], ["N", 0.1536, 0.7869, 0.2708], ["O", 0.8112, 0.2561, 0.3128], ["O", 0.4461, 0.0236, 0.251], ["N", 0.2231, 0.109, 0.519], ["Ga", 0.3527, 0.9949, 0.5341], ["Ga", 0.7437, 0.7257, 0.9337], ["Ga", 0.8681, 0.996, 0.8022], ["Ti", 0.6516, 0.9758, 0.6159], ["N", 0.6603, 0.4745, 0.0094], ["O", 0.6961, 0.0797, 0.4517], ["O", 0.5727, 0.1185, 0.7117], ["O", 0.7083, 0.8531, 0.5262], ["N", 0.105, 0.1825, 0.7249], ["N", 0.2679, 0.8997, 0.4238], ["O", 0.8364, 0.6677, 0.3909], ["Ga", 0.7685, 0.6979, 0.5413], ["Ga", 0.8796, 0.9243, 0.5393], ["O", 0.2531, 0.8914, 0.907], ["O", 0.921, 0.8926, 0.3786], ["Ga", 0.7488, 0.2097, 0.9437], ["Ti", 0.1313, 0.0196, 0.4231], ["Ti", 0.4442, 0.6447, 0.5231], ["Ti", 0.6763, 0.2343, 0.4146], ["Ti", 0.3975, 0.3616, 0.7611], ["Ti", 0.2363, 0.7308, 0.4165], ["O", 0.6546, 0.6443, 0.8155], ["O", 0.8813, 0.1444, 0.8751]]}, "structure_after_r2scan": {"lattice_angstrom": [[11.398, -0.026, 0.405], [-0.026, 10.991, 0.016], [0.405, 0.016, 11.67]], "sites_fractional": [["O", 0.2454, 0.6766, 0.0251], ["Ga", 0.5748, 0.0274, 0.352], ["O", 0.6349, 0.1696, 0.2592], ["O", 0.7084, 0.305, 0.8185], ["Ga", 0.4351, 0.0751, 0.7876], ["O", 0.8315, 0.4877, 0.1956], ["Ga", 0.8149, 0.9114, 0.2684], ["Ti", 0.3083, 0.8266, 0.7535], ["O", 0.4958, 0.3494, 0.1782], ["Ga", 0.7732, 0.168, 0.1722], ["O", 0.8853, 0.0499, 0.1938], ["O", 0.4765, 0.9674, 0.9088], ["N", 0.3976, 0.8381, 0.1502], ["Ti", 0.1396, 0.0161, 0.6815], ["O", 0.4678, 0.4596, 0.8907], ["N", 0.0377, 0.6087, 0.171], ["N", 0.0487, 0.3014, 0.1962], ["O", 0.7612, 0.8958, 0.8853], ["Ga", 0.288, 0.2377, 0.9738], ["Ga", 0.736, 0.5747, 0.3028], ["O", 0.4141, 0.732, 0.6592], ["O", 0.5972, 0.8715, 0.7117], ["O", 0.6219, 0.8005, 0.0341], ["O", 0.0675, 0.6851, 0.9041], ["O", 0.282, 0.4797, 0.7716], ["Ga", 0.0432, 0.7337, 0.6278], ["Ti", 0.0371, 0.1303, 0.2318], ["O", 0.5178, 0.2501, 0.4346], ["Ga", 0.1608, 0.4314, 0.3911], ["Ga", 0.0933, 0.3685, 0.0492], ["O", 0.5057, 0.9711, 0.496], ["Ga", 0.1993, 0.5209, 0.6453], ["N", 0.2583, 0.4093, 0.0462], ["Ga", 0.3808, 0.8382, 0.9921], ["Ti", 0.6237, 0.4621, 0.8551], ["O", 0.5601, 0.4187, 0.6978], ["N", 0.3243, 0.9896, 0.6953], ["Ga", 0.3199, 0.95, 0.252], ["O", 0.014, 0.956, 0.8013], ["Ti", 0.6372, 0.4653, 0.5546], ["O", 0.8733, 0.7735, 0.1956], ["N", 0.8586, 0.6252, 0.9642], ["O", 0.2873, 0.3329, 0.3311], ["Ti", 0.0945, 0.8471, 0.8949], ["N", 0.1609, 0.8117, 0.7089], ["Ti", 0.9934, 0.7344, 0.3213], ["O", 0.1722, 0.0392, 0.2468], ["Ga", 0.5491, 0.782, 0.1859], ["N", 0.7246, 0.3032, 0.5622], ["Ga", 0.541, 0.7204, 0.7498], ["Ga", 0.0186, 0.2349, 0.8653], ["O", 0.8234, 0.2816, 0.0653], ["O", 0.7928, 0.5374, 0.5991], ["O", 0.267, 0.6404, 0.5422], ["N", 0.9947, 0.4461, 0.4126], ["Ga", 0.5634, 0.4934, 0.1255], ["Ga", 0.9853, 0.5553, 0.8461], ["O", 0.0441, 0.9672, 0.559], ["O", 0.6803, 0.4448, 0.3952], ["N", 0.6454, 0.1111, 0.0419], ["O", 0.6076, 0.6466, 0.5708], ["O", 0.4147, 0.7216, 0.8725], ["Ga", 0.6242, 0.9606, 0.97], ["Ti", 0.1935, 0.6507, 0.1788], ["O", 0.4338, 0.5791, 0.0878], ["N", 0.9852, 0.4049, 0.9304], ["O", 0.651, 0.8969, 0.2672], ["Ti", 0.9619, 0.7103, 0.0679], ["Ti", 0.7164, 0.202, 0.6832], ["O", 0.8889, 0.7851, 0.6261], ["Ga", 0.1985, 0.249, 0.6149], ["Ga", 0.8316, 0.4564, 0.0328], ["Ga", 0.9448, 0.4967, 0.5572], ["N", 0.466, 0.4813, 0.5004], ["N", 0.0322, 0.5614, 0.681], ["O", 0.4132, 0.7159, 0.3825], ["O", 0.3541, 0.1852, 0.1058], ["O", 0.1252, 0.2061, 0.9804], ["O", 0.6133, 0.6257, 0.2196], ["Ga", 0.3316, 0.3425, 0.1781], ["Ti", 0.345, 0.5561, 0.972], ["O", 0.019, 0.8666, 0.033], ["Ga", 0.5129, 0.1694, 0.1501], ["Ti", 0.3893, 0.3415, 0.4687], ["O", 0.2331, 0.5677, 0.3118], ["N", 0.2074, 0.3958, 0.538], ["O", 0.3691, 0.2762, 0.6247], ["Ti", 0.9299, 0.3859, 0.281], ["O", 0.067, 0.7078, 0.4664], ["N", 0.8016, 0.0462, 0.6505], ["N", 0.3862, 0.226, 0.8445], ["O", 0.019, 0.1388, 0.3813], ["N", 0.1462, 0.7826, 0.2697], ["O", 0.826, 0.2622, 0.31], ["O", 0.4435, 0.0599, 0.2701], ["N", 0.2258, 0.1114, 0.5196], ["Ga", 0.349, 0.9907, 0.5276], ["Ga", 0.7342, 0.7274, 0.9304], ["Ga", 0.8584, 0.9969, 0.7928], ["Ti", 0.6361, 0.9709, 0.5963], ["N", 0.6697, 0.4582, 0.0014], ["O", 0.6961, 0.085, 0.4481], ["O", 0.5751, 0.1155, 0.6938], ["O", 0.7277, 0.862, 0.5074], ["N", 0.1019, 0.1751, 0.7314], ["N", 0.2677, 0.9028, 0.4131], ["O", 0.8293, 0.6617, 0.3941], ["Ga", 0.7683, 0.7018, 0.545], ["Ga", 0.88, 0.9358, 0.5376], ["O", 0.2506, 0.8893, 0.908], ["O", 0.9281, 0.8954, 0.3782], ["Ga", 0.7412, 0.2176, 0.9482], ["Ti", 0.1337, 0.0259, 0.4259], ["Ti", 0.4415, 0.6466, 0.5149], ["Ti", 0.6834, 0.2509, 0.4132], ["Ti", 0.4044, 0.3654, 0.7529], ["Ti", 0.2394, 0.728, 0.4038], ["O", 0.6553, 0.6355, 0.8209], ["O", 0.8741, 0.1463, 0.8698]]}, "run_times": ["r²SCAN and HSE06 on the channel's crystal in our DFT code (4 atoms): 11 s on 16 vCPUs (Intel Xeon).", "melt, quench and vibrations of the glass with PET-MAD, 6 runs (119 atoms): 2,695 to 4,196 s each on 4 vCPUs (AMD EPYC).", "r²SCAN relaxation of the glass in our DFT code, 6 runs (119 atoms): 353 to 992 s each on 16 vCPUs (Intel Xeon).", "levels of the glass in our DFT code, once with HSE06 and twice with dielectric-dependent PBE0, 6 runs (119 atoms): 657 to 933 s each on 16 vCPUs (Intel Xeon).", "melt and quench of the insulator on the channel with PET-MAD, 10 runs (300 atoms): 1,339 to 2,531 s each on 16 vCPUs (AMD EPYC).", "r²SCAN relaxation of the stack in our DFT code, 10 runs (390 atoms): 458 to 1,403 s each on 16 vCPUs (Intel Xeon)."]}